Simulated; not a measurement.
{"subject": "A step of wet etching: the Mo–O bond of MoO₂(OH)–OMoO₂OH, attacked in water by OH⁻, with no further water molecules", "context": "The cluster is a free molecule that stands for one site of MoO₃, as on the metal in an oxidising bath, with no lattice to hold it. A metal starts with at most four neighbours here, fewer than it has in many solids, and so may react far more easily than its film. Its levels include its uptake of water, which is taken to be fast, so they aren't like for like with a nonmetal's. It can take up only the case's own few waters, which it shares with any second metal, so it may still have too few. The etchant is met in TMAH, KOH and ammonia baths. Clusters and etchants are crossed systematically, so this needn't be a workable etch, and one step's rate isn't a film's etch rate.", "cluster_smiles": "[O]=[Mo](=[O])([OH])[O:2][Mo:1](=[O])(=[O])[OH]", "etchant_smiles": "[OH-:3]", "numbered_atoms": "1 is the centre, 2 leaves it, and 3 or an atom like it attacks. Protons on N, O, S and halogens are free to move, so the names are of the starting forms.", "total_charge": -1, "method": {"search": "A learned potential (OrbMol-v2), with a correction for the solvent that we fitted to DFT, searched at random for the complexes, intermediates and saddles, with protons passing directly or by way of the other molecules. It kept only paths on which the named etchant breaks the named bond, though a water may bind the centre too, and which leave the cluster's other bonds whole. So an attack by another of the molecules, on another bond or on a capping group may be faster. It also left out structures with a further bridge to a metal, which can be much lower. Most of that search ran on a quicker network that we taught to copy the potential, which then refined the lowest. A second search tried more of the waters on each metal, and other ways of sharing them and their protons, at the minima and saddles of the likelier paths, and a third did so again at those that then seemed to decide the barrier. DFT converged those that seemed clearly lower, and ωB97M-V chose among them. B3LYP-D4 binds each of a metal's ligands about 10 kJ/mol more weakly than ωB97M-V. That, and its liking for H₃O⁺, were then allowed for in choosing those forms, the paths and the side wells. All structures are closed shells, so no path by way of radicals, or of the solid's own electrons and holes, was searched.", "structures_and_vibrations": "B3LYP-D4 in PySCF, in a C-PCM continuum of water with SMD's radii (but at least 2 Å for metals), then converged the lowest candidates, followed each saddle downhill to both its ends by relaxations in short steps, and gave the vibrations, by differences of its forces. Its basis is def2-SVP on H to F, and def2-TZVP on heavier atoms without the main groups' f functions, with diffuse functions on N, chalcogens and halogens. Every structure, vibration and energy here is from DFT or beyond. ", "energies": "Final energies are single points by PySCF, in the def2-TZVPD basis with density fitting, in SMD's continuum of water at 25 °C, with SMD18's radii for Br and I and at least 2 Å for each metal. Elements past Kr have def2's scalar-relativistic core potentials, and there is no other relativity, no spin–orbit coupling and no counterpoise correction. The second continuum is C-PCM, with 1.2 times the van der Waals radii (1.32 Å for H, and at least 2.4 Å for metals) and no surface tensions. The values in a vacuum are on the same structures. There most ions with two or more negative charges don't bind their last electrons, which only the basis holds in. CCSD(T) is a composite estimate of its basis limit in a vacuum, with ωB97M-V's solvation energy added: Hartree–Fock in quadruple zeta, MP2's correlation extrapolated from triple and quadruple zeta (both by PySCF), and Psi4's DLPNO-CCSD(T) less its local MP2 in triple zeta, with its normal cut-offs, but for a tight one on pairs and looser ones on triples. The bases are jun-cc-pV(n+d)Z for H, B to F and Al to Cl, cc-pwCVnZ for the d block, and aug-cc-pwCVnZ less its highest diffuse shell for the heavier p block, with core potentials from Cu on. The d block's outer cores and the heavier p block's d shells are correlated, and other cores are frozen. On 14 small reactions of ours, the local approximation was 0.014 eV (0.6% of their mean size) from canonical CCSD(T) on average, and at most 0.04 eV (3%), and bound every complex a little too weakly.", "charges_and_bond_orders": "Charges, Wiberg's bond orders (both in intrinsic atomic orbitals) and frontier levels are ωB97M-V's in SMD. Atoms are numbered by their lines in that point's own structure, and angles are in degrees.", "free_energies": "A free energy adds to each method's energy the zero-point and thermal terms of a rigid rotor and harmonic oscillator, with Grimme's free-rotor entropy for soft modes, at 1 mol/L. Each state is the lowest arrangement that was found for it, with no symmetry number or entropy of conformers, so values are for one bond. Changes of conformer and of hydrogen bonds, the moves of protons away from an intermediate's centre or within the reactants' and products' complexes, and a metal's uptake of water are all taken to be fast.", "barriers_and_rates": "The barrier is the largest rise in free energy along the path, from the separate reactants, their complex, or any intermediate that is reached before that rise's top. B3LYP-D4, with estimated thermal terms, judges which minima off the path are so reached. But where such a minimum seemed deep enough to raise the barrier, and its way in lay within about 30 kJ/mol of that top, ωB97M-V at 25 °C settles it for all methods. Every method's barrier is along the path that is lowest by ωB97M-V, which needn't be its own lowest. Rates are Eyring's, with no tunnelling or recrossing. The continuum is that of pure water at 25 °C at every temperature, which is a rough stand-in for a hot or concentrated bath, and its own entropy is counted in the energy. Bringing molecules together costs a gas's entropy here, so a barrier from the separate reactants probably grows too fast with temperature, by roughly 15 kJ/mol in 100 K, and these rates give no reliable activation energy."}, "known_errors": "These calculations missed their check against measurements, in every method. On 31 measured rates of molecules in water, ωB97M-V's barriers are 13 kJ/mol (17%) off on average, which is over a hundredfold in rate. It orders 49 of 53 clearly different pairs of molecules' rates rightly, but its differences are about as far off as the measured ones are large. Against 19 etch rates of Si, Ge and their compounds, each taken as one site's barrier, it's 27 kJ/mol (30%) off, and orders only 16 of 21 clear pairs rightly, so it doesn't predict selectivities. Its 22 activation energies are 30 kJ/mol (51%) too low on average. No molecule tested an oxidation, fluoride's attack on Si, or any bond of Si or Ge but Si–O, and nothing tested HfO₂, ZrO₂, a low-k film or any III–V compound but AlN. For metals, ωB97M-V's barriers are 15 kJ/mol (29%) too low on average for eight exchanges on dissolved Al and Ga. Against nine etch rates of metals' oxides they are 44 (54%) too low, and order only 8 of 14 clear pairs rightly. The continuum alone hydrates a small ion too weakly, so with few waters the separate reactants lie too high, by tens of kJ/mol where there are none, and the levels above them are too low. The barrier can still be much higher, with so little water to carry a proton or hydrate the group that leaves. Water's own path also runs in such a bath, so a barrier above water's doesn't mean that this etchant slows the step. In our own tests, three new searches in place of the one, with an earlier and less thorough way of following them up, moved 102 barriers by 4 kJ/mol (6%) on average, 13 of them by over 10, and by at most 26. Converging and vibrating the structures again in a triple-zeta basis on every atom moved 21 smaller cases' barriers by 1.2 kJ/mol (1.4%) on average, and by at most 4. The forces leave out the grid's response. Adding it, on a finer grid, moved 34 structures' free energies by 0.3 kJ/mol on average (0.4% of a typical barrier), and by at most 3.", "separate_reactants": {"about": "The zero of every level is the cluster alone at 1 mol/L, and the etchant together with its waters at 1 mol/L, each in the continuum. Its metal has taken up no more water there, so the other levels include any that it then binds.", "cluster": {"centre": "Mo6", "centre's_charge": 1.97, "centre's_neighbours": [{"atoms": "Mo6–O5", "group": "O(Mo), which leaves", "length_ang": 1.88, "bond_order": 0.76, "charge": -0.8, "hydrogen_bonds_accepted": 0}, {"atoms": "Mo6–O7", "group": "O", "length_ang": 1.697, "bond_order": 1.72, "charge": -0.62, "hydrogen_bonds_accepted": 0, "angle_from_the_leaving_atom": 110}, {"atoms": "Mo6–O8", "group": "O", "length_ang": 1.695, "bond_order": 1.73, "charge": -0.61, "hydrogen_bonds_accepted": 0, "angle_from_the_leaving_atom": 108}, {"atoms": "Mo6–O9", "group": "OH", "length_ang": 1.867, "bond_order": 0.87, "charge": -0.77, "hydrogen_bonds_accepted": 0, "angle_from_the_leaving_atom": 111}], "highest_filled_eV": -11.493, "lowest_empty_eV": -0.696, "imaginary_modes_counted_as_real_per_cm": ["28i"]}, "etchant_with_its_waters": {"molecules": "OH⁻", "highest_filled_eV": -9.125}}, "mechanism": "hydrolysis, in which the metal's uptake of water isn't counted as a step of its own", "lowest_path_found": [{"point": "the reactants' complex", "molecules": "Mo₂HO₇⁻ + H₂O", "free_energy_at_25_C_kJ_per_mol": {"ωB97M-V": -138.2, "PBE0-D3(BJ)": -150.4, "r²SCAN-D4": -155.1, "LC-ωPBE-D3(BJ)": -137.1, "ωB97M-V in C-PCM": -184.0}, "energy_without_thermal_terms_by_ωB97M-V_kJ_per_mol": -185.8, "centre": "Mo6", "centre's_charge": 1.88, "centre's_neighbours": [{"atoms": "Mo6–O5", "group": "O(Mo), which leaves", "length_ang": 1.928, "bond_order": 0.64, "charge": -0.84, "hydrogen_bonds_accepted": 0}, {"atoms": "Mo6–O7", "group": "O", "length_ang": 1.73, "bond_order": 1.54, "charge": -0.77, "hydrogen_bonds_accepted": 0, "angle_from_the_leaving_atom": 110}, {"atoms": "Mo6–O8", "group": "O", "length_ang": 1.73, "bond_order": 1.53, "charge": -0.77, "hydrogen_bonds_accepted": 0, "angle_from_the_leaving_atom": 109}, {"atoms": "Mo6–O9", "group": "O", "length_ang": 1.743, "bond_order": 1.43, "charge": -0.78, "hydrogen_bonds_accepted": 1, "angle_from_the_leaving_atom": 110}]}, {"point": "saddle 1", "what": "Between the two ends of its descents, Mo6–O5 breaks.", "unstable_mode_per_cm": "66i", "that_mode_mostly_changes": ["O5–Mo6"], "free_energy_at_25_C_kJ_per_mol": {"ωB97M-V": -118.9, "PBE0-D3(BJ)": -123.5, "r²SCAN-D4": -133.3, "LC-ωPBE-D3(BJ)": -115.0, "ωB97M-V in C-PCM": -173.9}, "energy_without_thermal_terms_by_ωB97M-V_kJ_per_mol": -164.1, "centre": "Mo6", "centre's_charge": 1.93, "centre's_neighbours": [{"atoms": "Mo6–O5", "group": "O(Mo), which leaves", "length_ang": 2.858, "bond_order": 0.07, "charge": -0.78, "hydrogen_bonds_accepted": 0}, {"atoms": "Mo6–O7", "group": "O", "length_ang": 1.703, "bond_order": 1.71, "charge": -0.63, "hydrogen_bonds_accepted": 0, "angle_from_the_leaving_atom": 170}, {"atoms": "Mo6–O8", "group": "O", "length_ang": 1.706, "bond_order": 1.66, "charge": -0.67, "hydrogen_bonds_accepted": 0, "angle_from_the_leaving_atom": 78}, {"atoms": "Mo6–O9", "group": "OH", "length_ang": 1.858, "bond_order": 0.9, "charge": -0.79, "hydrogen_bonds_accepted": 0, "angle_from_the_leaving_atom": 79}, {"atoms": "Mo6–O10", "group": "OH", "length_ang": 1.889, "bond_order": 0.81, "charge": -0.81, "hydrogen_bonds_accepted": 0, "angle_from_the_leaving_atom": 66}]}, {"point": "the products' complex", "molecules": "MoHO₄⁻ + MoH₂O₄", "free_energy_at_25_C_kJ_per_mol": {"ωB97M-V": -119.1, "PBE0-D3(BJ)": -130.4, "r²SCAN-D4": -137.4, "LC-ωPBE-D3(BJ)": -116.5, "ωB97M-V in C-PCM": -157.4}, "energy_without_thermal_terms_by_ωB97M-V_kJ_per_mol": -167.5, "centre": "Mo6", "centre's_charge": 1.96, "centre's_neighbours": [{"atoms": "Mo6–O5", "group": "O(Mo), which leaves", "length_ang": 3.677, "bond_order": 0, "charge": -0.79, "hydrogen_bonds_accepted": 1}, {"atoms": "Mo6–O7", "group": "O", "length_ang": 1.702, "bond_order": 1.71, "charge": -0.64, "hydrogen_bonds_accepted": 0}, {"atoms": "Mo6–O8", "group": "O", "length_ang": 1.716, "bond_order": 1.58, "charge": -0.68, "hydrogen_bonds_accepted": 1}, {"atoms": "Mo6–O9", "group": "OH", "length_ang": 1.857, "bond_order": 0.91, "charge": -0.78, "hydrogen_bonds_accepted": 0}, {"atoms": "Mo6–O10", "group": "OH", "length_ang": 1.859, "bond_order": 0.9, "charge": -0.78, "hydrogen_bonds_accepted": 0}]}], "barrier": {"at_25_C_kJ_per_mol": {"ωB97M-V": 19.3, "PBE0-D3(BJ)": 26.9, "r²SCAN-D4": 21.8, "LC-ωPBE-D3(BJ)": 22.1, "ωB97M-V in C-PCM": 26.6}, "range_over_the_methods_kJ_per_mol": 7.6, "that_range_as_percent_of_ωB97M-V's_barrier": 39, "by_ωB97M-V_it_runs": "from the reactants' complex to saddle 1", "its_parts_by_ωB97M-V_kJ_per_mol": {"energy_in_a_vacuum": -2.8, "the_continuum": 24.6, "zero_point_energy": -4.1, "thermal_enthalpy": -1.6, "minus_T_times_entropy": 3.3}, "the_same_rise_by_the_structures'_B3LYP-D4_kJ_per_mol": 34.1}, "rates": [{"celsius": 25, "barrier_by_ωB97M-V_kJ_per_mol": 19.3, "log10_of_the_rate_per_second_with_1_mol_per_L_of_etchant": {"ωB97M-V": 9.4, "PBE0-D3(BJ)": 8.1, "r²SCAN-D4": 9.0, "LC-ωPBE-D3(BJ)": 8.9, "ωB97M-V in C-PCM": 8.1}}, {"celsius": 80, "barrier_by_ωB97M-V_kJ_per_mol": 19.7, "log10_of_the_rate_per_second_with_1_mol_per_L_of_etchant": {"ωB97M-V": 10.0, "PBE0-D3(BJ)": 8.8, "r²SCAN-D4": 9.6, "LC-ωPBE-D3(BJ)": 9.5, "ωB97M-V in C-PCM": 8.8}}], "net_reaction": {"about": "That bond's reaction with the neutral reagent, between separate molecules in the continuum with no explicit water, each at 1 mol/L but for water, which is pure. Against eight measured equilibria, ωB97M-V's net reactions are 28 kJ/mol (109%) too favourable for the four in which HF replaces a borate's OH, and 6 (47%) off on average for the rest.", "smiles": "O + [O]=[Mo](=[O])([OH])[O][Mo](=[O])(=[O])[OH] >> [O]=[Mo](=[O])([OH])[OH] + [O]=[Mo](=[O])([OH])[OH]", "free_energy_at_25_C_kJ_per_mol": {"ωB97M-V": 1.7, "PBE0-D3(BJ)": 5.8, "r²SCAN-D4": 2.4, "LC-ωPBE-D3(BJ)": 6.6, "CCSD(T)": 15.6, "ωB97M-V in C-PCM": -2.0}, "energy_without_thermal_terms_by_ωB97M-V_kJ_per_mol": 19.5}, "starts_in_the_search": 14446, "series": ["MO₂(OH)–OMO₂OH, in which what changes is the element M", "MoO₂(OH)–OMoO₂OH with each etchant"], "structures_ang": {"the separate cluster": ["O 0.013 0.832 -2.370", "Mo 0.244 -0.690 -1.662", "O 1.974 -1.318 -1.981", "O -0.847 -1.778 -2.377", "O -0.124 -0.597 0.179", "Mo -0.273 0.577 1.640", "O 0.750 1.913 1.423", "O 0.221 -0.248 3.037", "O -2.016 1.222 1.820", "H 2.702 -0.685 -2.125", "H -2.645 0.774 2.417"], "the reactants' complex": ["O 1.470 -2.091 0.998", "Mo 1.496 -0.395 1.198", "O 2.638 0.003 2.403", "O 1.991 0.421 -0.382", "O -0.202 0.180 1.695", "Mo -1.918 0.358 0.834", "O -3.119 -0.522 1.714", "O -2.366 2.029 0.784", "O -1.821 -0.263 -0.792", "O 0.443 -0.200 -2.347", "H 1.443 0.182 -1.218", "H -0.423 -0.198 -1.869", "H 0.370 0.496 -3.018"], "saddle 1": ["O 2.353 -0.273 -2.581", "Mo 1.532 -0.537 -1.085", "O 0.329 -1.797 -1.268", "O 2.841 -1.012 0.215", "O 0.676 0.900 -0.606", "Mo -1.662 0.538 0.997", "O -3.122 0.603 1.871", "O -0.416 0.134 2.090", "O -1.900 -0.804 -0.265", "O -1.470 2.288 0.313", "H 2.545 -1.152 1.131", "H -1.092 -1.264 -0.657", "H -0.614 2.377 -0.156"], "the products' complex": ["O 2.808 -0.586 -2.360", "Mo 1.531 -0.322 -1.229", "O 0.154 -1.330 -1.622", "O 2.140 -0.766 0.512", "O 1.026 1.353 -1.254", "Mo -1.529 0.327 1.184", "O -2.842 0.595 2.233", "O -0.168 -0.198 2.087", "O -1.974 -0.969 -0.068", "O -1.100 1.903 0.294", "H 1.455 -0.626 1.206", "H -1.215 -1.208 -0.691", "H -0.286 1.828 -0.292"]}, "run_times": ["search by a learned potential (OrbMol-v2) plus a model of solvation, 4 runs (11 to 13 atoms): 103 to 804 s each on 16 vCPUs (AMD EPYC).", "convergence of saddles, with the descents to their ends, by B3LYP-D4 in C-PCM water, in PySCF (13 atoms): 475 s on 8 vCPUs (AMD EPYC).", "relaxation of the lowest candidates by B3LYP-D4 in C-PCM water, in PySCF, 3 runs (11 to 13 atoms): 270 to 548 s each on 8 vCPUs (AMD EPYC, Intel Xeon).", "vibrations by B3LYP-D4 in C-PCM water, in PySCF, 4 runs (11 to 13 atoms): 165 to 476 s each on 16 vCPUs (AMD EPYC, Intel Xeon).", "def2-TZVPD single points in PySCF, in four functionals in SMD water, and in ωB97M-V also in C-PCM and a vacuum, 7 runs (2 to 13 atoms): 11 to 907 s each on 4 vCPUs (AMD EPYC, Intel Xeon).", "search by a learned potential (OrbMol-v2) plus a model of solvation, 3 runs (2 to 7 atoms): 10 to 157 s each on 4 vCPUs (AMD EPYC).", "relaxation of the lowest candidates by B3LYP-D4 in C-PCM water, in PySCF, 3 runs (2 to 7 atoms): 13 to 100 s each on 4 vCPUs (AMD EPYC).", "vibrations by B3LYP-D4 in C-PCM water, in PySCF, 3 runs (2 to 7 atoms): 4 to 68 s each on 4 vCPUs (AMD EPYC)."]}